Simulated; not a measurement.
{"material": "amorphous Sc₀.₆Al₀.₄O₁.₅ on AlGaAs₂", "family": "amorphous insulators on silicon, germanium and other cubic channels", "design": {"channel": "AlGaAs2", "host": "Sc", "guest": "Al", "share": 0.4, "nitrogen": 0}, "what": "one periodic stack of amorphous Sc₀.₆Al₀.₄O₁.₅ and AlGaAs₂(001), with two interfaces", "formula": "Al47Ga24Sc35As40O99", "method": "A stack is periodic, with two abrupt interfaces on AlGaAs₂(001), and has no native oxide, interlayer, hydrogen or fixed charge. Both of the channel's faces end in Al and Ga. The insulator has just enough extra anions to take the electrons of the faces' cut bonds. The channel is an unstrained, ordered cell of eight atoms, and not a random alloy. The insulator was melted and quenched between the faces by the learned potential PET-MAD, with every mass set to 25 u, under restraints that keep the channel whole, its back bonds free of anions, the anions apart and the film unpolarised. Then r²SCAN relaxed it for up to about eight steps at one k-point, with the channel's inner planes held, and lined up the two sides by the potentials at their atoms. The insulator's edges are medians over 6 cells of the glass alone, which PET-MAD quenched and r²SCAN relaxed. They are from PBE0 with 1/ε∞ of exact exchange, in one snapshot of PET-MAD's zero-point and 300 K vibrations. The channel's edges are HSE06's at r²SCAN's lattice, with the valence edge raised as spin–orbit coupling raises r²SCAN's. The code is our DFT code, but for the channel's lattice and spin–orbit shift and the glass's ε∞, which are VASP's.", "check_against_measurements": {"summary": "This method failed its check, against internal photoemission from one group on 12 channels and photoemission from seven groups on silicon. Between channels, a change in the insulator's conduction edge over the channel's valence edge was 0.68 eV off (root mean square), where 0.5 was allowed and predicting no change gives 0.70. A change of insulator was 0.69 eV off for electrons, against 0.64, and 0.87 for holes, against 0.92. Without silica, both were about twice as far off as predicting no change. Against internal photoemission, the conduction edges of insulators other than silica lay 0.5 eV too low on silicon, on average, and 0.5 eV too high on germanium. Barriers for holes were 0.7 eV too high on average, and Al₂O₃'s and HfO₂'s on silicon 0.9 to 2.3 eV too high. Nine of the alloy channels weren't compared, SiGe among them. The channel's gap, which the barrier for electrons subtracts, is unchecked, as are the density, the permittivity and the bonds.", "properties": {}}, "caveats": ["The potential feels no long-range field, and it sets where the ions near the interface end up, and so the interface's dipole. Melting eight pairs again in r²SCAN moved their mean barriers by up to 0.7 eV, and the standard errors leave that out.", "A stack has a gap if r²SCAN gives it over 0.3 eV at its one k-point. The others are averaged in, and the mean is unsound if they are the majority.", "By our own rule, a cell is partly crystallised if its cations' strongest Bragg peak is over half a perfect crystal's. Glassy ones have 0.15 to 0.4 of it, and some lie between.", "The hybrid's gaps of these glasses can miss those of real films by about 2 eV either way. Silica's is 9.9 eV against a measured 8.9 (Afanas'ev and Stesmans, 2000)."], "this_stack": {"electron_barrier_ev": 1.427, "hole_barrier_ev": 3.289, "r2scan_gap_at_one_k_point_ev": 1.796}, "mean_of_all_stacks": {"electron_barrier_ev": 1.569, "hole_barrier_ev": 3.147, "percent_with_a_gap": 100.0}, "partly_crystallised": false, "strongest_bragg_peak_of_the_cations": 0.282, "mean_atom_of_the_channel_faces": {"bonds_to_insulator_anions": 2.25, "bonds_to_insulator_cations": 0.25, "bonds_along_the_face": 0.0, "share_with_under_four_bonds": 0.062}, "largest_force_left_ev_angstrom": 0.059, "quench_ps": 13.8, "structure_from_learned_potential": {"lattice_angstrom": [[11.347, 0.0, 0.0], [0.0, 11.347, 0.0], [0.0, 0.0, 30.995]], "sites_fractional": [["Al", 0.0236, 0.0307, 0.4588], ["Ga", 0.229, 0.2442, 0.4476], ["Al", 0.9872, 0.5348, 0.4983], ["Ga", 0.2208, 0.7399, 0.4663], ["Al", 0.5046, 0.0351, 0.4639], ["Ga", 0.7278, 0.2228, 0.4553], ["Al", 0.5247, 0.5463, 0.4554], ["Ga", 0.7299, 0.7342, 0.4377], ["As", 0.1091, 0.3922, 0.4139], ["As", 0.3762, 0.1277, 0.4097], ["As", 0.1222, 0.8782, 0.4142], ["As", 0.3693, 0.6378, 0.4131], ["As", 0.6281, 0.3838, 0.4146], ["As", 0.8738, 0.1225, 0.4104], ["As", 0.6154, 0.8943, 0.4122], ["As", 0.8961, 0.6166, 0.4194], ["Al", 0.0026, 0.2563, 0.367], ["Ga", 0.2496, 0.9976, 0.3665], ["Al", 0.002, 0.7508, 0.3679], ["Ga", 0.2481, 0.4976, 0.3678], ["Al", 0.5031, 0.2566, 0.3665], ["Ga", 0.752, 0.0007, 0.3646], ["Al", 0.4964, 0.754, 0.3664], ["Ga", 0.7589, 0.5016, 0.3681], ["As", 0.1246, 0.125, 0.3203], ["As", 0.3754, 0.375, 0.3203], ["As", 0.1246, 0.625, 0.3203], ["As", 0.3754, 0.875, 0.3203], ["As", 0.6246, 0.125, 0.3203], ["As", 0.8754, 0.375, 0.3203], ["As", 0.6246, 0.625, 0.3203], ["As", 0.8754, 0.875, 0.3203], ["Al", 0.0, 0.0, 0.2746], ["Ga", 0.25, 0.25, 0.2746], ["Al", 0.0, 0.5, 0.2746], ["Ga", 0.25, 0.75, 0.2746], ["Al", 0.5, 0.0, 0.2746], ["Ga", 0.75, 0.25, 0.2746], ["Al", 0.5, 0.5, 0.2746], ["Ga", 0.75, 0.75, 0.2746], ["As", 0.1246, 0.375, 0.2288], ["As", 0.3754, 0.125, 0.2288], ["As", 0.1246, 0.875, 0.2288], ["As", 0.3754, 0.625, 0.2288], ["As", 0.6246, 0.375, 0.2288], ["As", 0.8754, 0.125, 0.2288], ["As", 0.6246, 0.875, 0.2288], ["As", 0.8754, 0.625, 0.2288], ["Al", 0.0, 0.25, 0.183], ["Ga", 0.25, 0.0, 0.183], ["Al", 0.0, 0.75, 0.183], ["Ga", 0.25, 0.5, 0.183], ["Al", 0.5, 0.25, 0.183], ["Ga", 0.75, 0.0, 0.183], ["Al", 0.5, 0.75, 0.183], ["Ga", 0.75, 0.5, 0.183], ["As", 0.1246, 0.125, 0.1373], ["As", 0.3754, 0.375, 0.1373], ["As", 0.1246, 0.625, 0.1373], ["As", 0.3754, 0.875, 0.1373], ["As", 0.6246, 0.125, 0.1373], ["As", 0.8754, 0.375, 0.1373], ["As", 0.6246, 0.625, 0.1373], ["As", 0.8754, 0.875, 0.1373], ["Al", 0.0118, 0.9917, 0.0886], ["Ga", 0.2581, 0.2375, 0.0907], ["Al", 0.0042, 0.4946, 0.0905], ["Ga", 0.246, 0.7496, 0.089], ["Al", 0.4995, 0.0033, 0.0909], ["Ga", 0.7495, 0.2512, 0.0917], ["Al", 0.4985, 0.5022, 0.0924], ["Ga", 0.7535, 0.7479, 0.0924], ["As", 0.1302, 0.3596, 0.048], ["As", 0.3844, 0.1168, 0.0381], ["As", 0.1304, 0.8687, 0.0366], ["As", 0.3886, 0.6367, 0.048], ["As", 0.6203, 0.373, 0.0456], ["As", 0.888, 0.1358, 0.047], ["As", 0.6347, 0.8829, 0.0491], ["As", 0.873, 0.6217, 0.044], ["Al", 0.9944, 0.2601, 0.9936], ["Ga", 0.3068, 0.9674, 0.9834], ["Al", 0.9734, 0.7548, 0.9937], ["Ga", 0.2786, 0.4836, 0.0135], ["Al", 0.4846, 0.2772, 0.9945], ["Ga", 0.7724, 0.9986, 0.0061], ["Al", 0.5239, 0.7694, 0.9969], ["Ga", 0.7139, 0.5266, 0.0032], ["Al", 0.7927, 0.3558, 0.5405], ["O", 0.5768, 0.1295, 0.784], ["Sc", 0.1627, 0.0749, 0.7608], ["Sc", 0.4803, 0.5643, 0.8551], ["O", 0.6216, 0.8283, 0.9502], ["Al", 0.6624, 0.6669, 0.9305], ["Sc", 0.2792, 0.5043, 0.5182], ["O", 0.2922, 0.1024, 0.6478], ["O", 0.9948, 0.0299, 0.6365], ["Al", 0.5325, 0.4512, 0.596], ["Sc", 0.5906, 0.7451, 0.7686], ["Al", 0.2352, 0.7947, 0.647], ["Sc", 0.4661, 0.8537, 0.91], ["O", 0.0047, 0.6587, 0.9472], ["Al", 0.9384, 0.2309, 0.7877], ["O", 0.7849, 0.7325, 0.8988], ["O", 0.5112, 0.8326, 0.5823], ["O", 0.2269, 0.9417, 0.7298], ["O", 0.7418, 0.0666, 0.5597], ["Sc", 0.2655, 0.4808, 0.6379], ["O", 0.4645, 0.0262, 0.7056], ["O", 0.7329, 0.2028, 0.6318], ["O", 0.4476, 0.7519, 0.7328], ["O", 0.2104, 0.5202, 0.9606], ["Sc", 0.0907, 0.9719, 0.5557], ["Al", 0.9726, 0.8788, 0.6478], ["O", 0.4254, 0.3534, 0.5713], ["Sc", 0.4782, 0.3052, 0.5125], ["Al", 0.4287, 0.0875, 0.7991], ["O", 0.9507, 0.989, 0.5063], ["O", 0.0237, 0.8841, 0.7702], ["O", 0.8631, 0.3908, 0.5898], ["O", 0.3953, 0.8278, 0.9717], ["O", 0.2274, 0.7376, 0.7628], ["O", 0.7235, 0.1357, 0.7182], ["O", 0.0238, 0.868, 0.8828], ["O", 0.5057, 0.116, 0.5975], ["O", 0.6614, 0.8935, 0.7426], ["O", 0.6131, 0.9627, 0.8746], ["Al", 0.9033, 0.7087, 0.5903], ["O", 0.7578, 0.7157, 0.563], ["Al", 0.6513, 0.1663, 0.5852], ["O", 0.1355, 0.6032, 0.4887], ["Sc", 0.4916, 0.9594, 0.6328], ["Sc", 0.7899, 0.3643, 0.6467], ["O", 0.6882, 0.1852, 0.8788], ["Sc", 0.3681, 0.8443, 0.5417], ["Sc", 0.994, 0.9922, 0.8357], ["O", 0.849, 0.307, 0.9031], ["Al", 0.7675, 0.5288, 0.7356], ["Sc", 0.2785, 0.3789, 0.9236], ["Sc", 0.2747, 0.8448, 0.8165], ["O", 0.9745, 0.6267, 0.5455], ["Al", 0.6185, 0.0197, 0.7145], ["O", 0.8755, 0.933, 0.6982], ["O", 0.3633, 0.3283, 0.6578], ["O", 0.4283, 0.5189, 0.7112], ["Sc", 0.5378, 0.1198, 0.9049], ["O", 0.9991, 0.3536, 0.7595], ["O", 0.3724, 0.8496, 0.666], ["O", 0.6015, 0.5693, 0.5666], ["O", 0.04, 0.626, 0.8371], ["O", 0.978, 0.1084, 0.7556], ["O", 0.0109, 0.8294, 0.5871], ["O", 0.1566, 0.3143, 0.602], ["Sc", 0.744, 0.9045, 0.9139], ["Al", 0.6149, 0.718, 0.5919], ["Al", 0.1103, 0.7985, 0.7331], ["O", 0.3278, 0.8862, 0.8747], ["Sc", 0.9569, 0.7097, 0.8849], ["Sc", 0.6835, 0.3673, 0.912], ["O", 0.6071, 0.716, 0.648], ["O", 0.2022, 0.5014, 0.7875], ["O", 0.7822, 0.2417, 0.7963], ["O", 0.1834, 0.9936, 0.943], ["Al", 0.9028, 0.9682, 0.7524], ["O", 0.6442, 0.3133, 0.5561], ["O", 0.9724, 0.1594, 0.9479], ["O", 0.2413, 0.8293, 0.5921], ["O", 0.6259, 0.4439, 0.8592], ["Sc", 0.0276, 0.5428, 0.7783], ["O", 0.4123, 0.0322, 0.9351], ["Al", 0.4902, 0.3952, 0.6845], ["O", 0.8753, 0.029, 0.8884], ["O", 0.7295, 0.0648, 0.9527], ["Sc", 0.0355, 0.4558, 0.5872], ["O", 0.68, 0.4012, 0.7497], ["O", 0.7044, 0.6672, 0.7291], ["Sc", 0.1407, 0.7094, 0.5545], ["Al", 0.0483, 0.3193, 0.7061], ["Sc", 0.349, 0.2067, 0.6009], ["O", 0.2893, 0.3059, 0.5025], ["O", 0.6518, 0.9648, 0.6606], ["O", 0.0974, 0.4488, 0.6782], ["O", 0.456, 0.4711, 0.4969], ["O", 0.1565, 0.2064, 0.7034], ["O", 0.022, 0.6543, 0.7265], ["Sc", 0.7285, 0.8056, 0.6844], ["O", 0.8523, 0.7795, 0.6397], ["O", 0.3678, 0.3693, 0.9815], ["Al", 0.0631, 0.5122, 0.9464], ["Al", 0.818, 0.1551, 0.9156], ["O", 0.4203, 0.1251, 0.8547], ["Sc", 0.7372, 0.411, 0.8121], ["O", 0.6375, 0.6424, 0.4779], ["Sc", 0.2739, 0.0581, 0.8876], ["O", 0.2002, 0.2269, 0.9057], ["Al", 0.8695, 0.1017, 0.5339], ["O", 0.9363, 0.2563, 0.6718], ["O", 0.2017, 0.5402, 0.5764], ["O", 0.2183, 0.1042, 0.5687], ["Sc", 0.206, 0.5472, 0.8482], ["Sc", 0.7037, 0.0787, 0.8275], ["O", 0.1206, 0.1427, 0.4768], ["Al", 0.3788, 0.8989, 0.7257], ["O", 0.9876, 0.3917, 0.9661], ["O", 0.4299, 0.953, 0.5003], ["O", 0.582, 0.1641, 0.4803], ["O", 0.8329, 0.9801, 0.8033], ["O", 0.8274, 0.2374, 0.5051], ["O", 0.1718, 0.8529, 0.5142], ["O", 0.9971, 0.1448, 0.5624], ["O", 0.2588, 0.6472, 0.6618], ["O", 0.9865, 0.6015, 0.6245], ["O", 0.3489, 0.4571, 0.8746], ["Sc", 0.4431, 0.6637, 0.6714], ["Sc", 0.0309, 0.2827, 0.8946], ["O", 0.8928, 0.8815, 0.9719], ["O", 0.5224, 0.6001, 0.7948], ["Sc", 0.1183, 0.1561, 0.6366], ["O", 0.3291, 0.6671, 0.8333], ["O", 0.4287, 0.5425, 0.6229], ["O", 0.5351, 0.6816, 0.8966], ["O", 0.4112, 0.9316, 0.786], ["O", 0.7284, 0.5182, 0.9413], ["O", 0.6093, 0.412, 0.6456], ["O", 0.8548, 0.4956, 0.6904], ["O", 0.1746, 0.009, 0.8255], ["O", 0.8427, 0.5302, 0.7869], ["O", 0.5561, 0.2674, 0.944], ["Al", 0.6437, 0.2439, 0.7482], ["Al", 0.7111, 0.6003, 0.527], ["Sc", 0.0147, 0.9808, 0.9372], ["O", 0.3232, 0.6846, 0.5179], ["Sc", 0.3515, 0.1842, 0.7023], ["Sc", 0.1283, 0.2381, 0.5361], ["O", 0.0026, 0.1931, 0.8378], ["O", 0.6032, 0.6389, 0.9858], ["O", 0.1004, 0.8251, 0.6744], ["O", 0.8102, 0.4894, 0.5113], ["Al", 0.9944, 0.5685, 0.6795], ["O", 0.1013, 0.4491, 0.8941], ["Sc", 0.8404, 0.1037, 0.6664], ["O", 0.32, 0.155, 0.7668], ["O", 0.5142, 0.2694, 0.7166], ["O", 0.0458, 0.4043, 0.524], ["Sc", 0.3473, 0.6054, 0.7654]]}, "structure_after_r2scan": {"lattice_angstrom": [[11.347, 0.0, 0.0], [0.0, 11.347, 0.0], [0.0, 0.0, 30.995]], "sites_fractional": [["Al", 0.016, 0.0328, 0.4575], ["Ga", 0.228, 0.2404, 0.4492], ["Al", 0.9814, 0.537, 0.4989], ["Ga", 0.2182, 0.7381, 0.4669], ["Al", 0.4992, 0.0325, 0.4647], ["Ga", 0.7199, 0.2253, 0.4549], ["Al", 0.5182, 0.5462, 0.4549], ["Ga", 0.7255, 0.735, 0.4385], ["As", 0.1102, 0.3896, 0.4151], ["As", 0.3733, 0.1259, 0.4103], ["As", 0.1201, 0.8779, 0.4153], ["As", 0.3648, 0.6391, 0.4126], ["As", 0.623, 0.3851, 0.4143], ["As", 0.8684, 0.1265, 0.41], ["As", 0.6136, 0.8941, 0.4127], ["As", 0.8911, 0.619, 0.42], ["Al", 0.0031, 0.2568, 0.3671], ["Ga", 0.2479, 0.9961, 0.3665], ["Al", 0.0008, 0.7506, 0.3681], ["Ga", 0.2465, 0.4959, 0.3678], ["Al", 0.5, 0.2543, 0.3664], ["Ga", 0.7508, 0.9996, 0.3644], ["Al", 0.4953, 0.7534, 0.3663], ["Ga", 0.7571, 0.5013, 0.3681], ["As", 0.1246, 0.125, 0.3203], ["As", 0.3754, 0.375, 0.3203], ["As", 0.1246, 0.625, 0.3203], ["As", 0.3754, 0.875, 0.3203], ["As", 0.6246, 0.125, 0.3203], ["As", 0.8754, 0.375, 0.3203], ["As", 0.6246, 0.625, 0.3203], ["As", 0.8754, 0.875, 0.3203], ["Al", 0.0, 0.0, 0.2746], ["Ga", 0.25, 0.25, 0.2746], ["Al", 0.0, 0.5, 0.2746], ["Ga", 0.25, 0.75, 0.2746], ["Al", 0.5, 0.0, 0.2746], ["Ga", 0.75, 0.25, 0.2746], ["Al", 0.5, 0.5, 0.2746], ["Ga", 0.75, 0.75, 0.2746], ["As", 0.1246, 0.375, 0.2288], ["As", 0.3754, 0.125, 0.2288], ["As", 0.1246, 0.875, 0.2288], ["As", 0.3754, 0.625, 0.2288], ["As", 0.6246, 0.375, 0.2288], ["As", 0.8754, 0.125, 0.2288], ["As", 0.6246, 0.875, 0.2288], ["As", 0.8754, 0.625, 0.2288], ["Al", 0.0, 0.25, 0.183], ["Ga", 0.25, 0.0, 0.183], ["Al", 0.0, 0.75, 0.183], ["Ga", 0.25, 0.5, 0.183], ["Al", 0.5, 0.25, 0.183], ["Ga", 0.75, 0.0, 0.183], ["Al", 0.5, 0.75, 0.183], ["Ga", 0.75, 0.5, 0.183], ["As", 0.1246, 0.125, 0.1373], ["As", 0.3754, 0.375, 0.1373], ["As", 0.1246, 0.625, 0.1373], ["As", 0.3754, 0.875, 0.1373], ["As", 0.6246, 0.125, 0.1373], ["As", 0.8754, 0.375, 0.1373], ["As", 0.6246, 0.625, 0.1373], ["As", 0.8754, 0.875, 0.1373], ["Al", 0.0112, 0.9919, 0.0884], ["Ga", 0.2576, 0.2377, 0.0906], ["Al", 0.0035, 0.4943, 0.0904], ["Ga", 0.2471, 0.7482, 0.0894], ["Al", 0.4991, 0.0034, 0.0905], ["Ga", 0.7501, 0.2497, 0.0919], ["Al", 0.4996, 0.5009, 0.0921], ["Ga", 0.753, 0.7471, 0.0925], ["As", 0.1284, 0.3595, 0.0475], ["As", 0.3794, 0.1141, 0.0376], ["As", 0.1276, 0.8642, 0.0363], ["As", 0.3874, 0.6346, 0.0476], ["As", 0.6188, 0.3689, 0.0449], ["As", 0.8866, 0.1338, 0.0466], ["As", 0.6327, 0.8797, 0.049], ["As", 0.87, 0.6184, 0.0435], ["Al", 0.9966, 0.254, 0.9931], ["Ga", 0.2974, 0.9605, 0.9833], ["Al", 0.9696, 0.7497, 0.9932], ["Ga", 0.2769, 0.4828, 0.012], ["Al", 0.4789, 0.2739, 0.995], ["Ga", 0.7713, 0.9933, 0.0065], ["Al", 0.5202, 0.7662, 0.9969], ["Ga", 0.7103, 0.5231, 0.0022], ["Al", 0.7866, 0.3577, 0.5399], ["O", 0.5702, 0.1199, 0.7802], ["Sc", 0.1508, 0.0768, 0.76], ["Sc", 0.478, 0.5601, 0.8538], ["O", 0.6147, 0.8239, 0.9492], ["Al", 0.6554, 0.6626, 0.9302], ["Sc", 0.2751, 0.5048, 0.5197], ["O", 0.2947, 0.1045, 0.6477], ["O", 0.9883, 0.0318, 0.6355], ["Al", 0.52, 0.4629, 0.5973], ["Sc", 0.5854, 0.7418, 0.7683], ["Al", 0.2316, 0.7849, 0.6509], ["Sc", 0.4585, 0.8491, 0.9098], ["O", 0.0012, 0.655, 0.9463], ["Al", 0.9182, 0.2411, 0.7882], ["O", 0.7782, 0.728, 0.8982], ["O", 0.5028, 0.8405, 0.5838], ["O", 0.2186, 0.9356, 0.7327], ["O", 0.7352, 0.0679, 0.5599], ["Sc", 0.2606, 0.4831, 0.6401], ["O", 0.4548, 0.0259, 0.7063], ["O", 0.7188, 0.2056, 0.6313], ["O", 0.4322, 0.7477, 0.7368], ["O", 0.2117, 0.5225, 0.9591], ["Sc", 0.0763, 0.9757, 0.5535], ["Al", 0.9677, 0.881, 0.6468], ["O", 0.4186, 0.3629, 0.5721], ["Sc", 0.4756, 0.3064, 0.5131], ["Al", 0.4214, 0.0873, 0.7977], ["O", 0.941, 0.9905, 0.5048], ["O", 0.0071, 0.8933, 0.7686], ["O", 0.8563, 0.3924, 0.5895], ["O", 0.3912, 0.8245, 0.9717], ["O", 0.1946, 0.7342, 0.7667], ["O", 0.7238, 0.1317, 0.7185], ["O", 0.0149, 0.8636, 0.8804], ["O", 0.4961, 0.1215, 0.5955], ["O", 0.6528, 0.8918, 0.7426], ["O", 0.6059, 0.9594, 0.8745], ["Al", 0.8967, 0.7126, 0.5895], ["O", 0.7508, 0.7188, 0.5626], ["Al", 0.6424, 0.1687, 0.5836], ["O", 0.1311, 0.6033, 0.4901], ["Sc", 0.4791, 0.9683, 0.6342], ["Sc", 0.7799, 0.3656, 0.6458], ["O", 0.6846, 0.1801, 0.8802], ["Sc", 0.3595, 0.8431, 0.5428], ["Sc", 0.9823, 0.9956, 0.835], ["O", 0.8428, 0.3, 0.9097], ["Al", 0.7595, 0.5341, 0.7297], ["Sc", 0.2733, 0.3762, 0.9223], ["Sc", 0.266, 0.8469, 0.8139], ["O", 0.9671, 0.6302, 0.5452], ["Al", 0.6086, 0.0236, 0.7177], ["O", 0.8681, 0.938, 0.6969], ["O", 0.3612, 0.3347, 0.6593], ["O", 0.4325, 0.5179, 0.7136], ["Sc", 0.5312, 0.1151, 0.9052], ["O", 0.9856, 0.3574, 0.758], ["O", 0.3684, 0.8466, 0.6681], ["O", 0.5913, 0.5755, 0.5664], ["O", 0.0341, 0.6194, 0.8364], ["O", 0.9667, 0.1172, 0.7571], ["O", 0.005, 0.8339, 0.5866], ["O", 0.1531, 0.3132, 0.6024], ["Sc", 0.7376, 0.9002, 0.9136], ["Al", 0.6073, 0.7261, 0.5908], ["Al", 0.0917, 0.8033, 0.7332], ["O", 0.3197, 0.8748, 0.8726], ["Sc", 0.9504, 0.7053, 0.8841], ["Sc", 0.6772, 0.3589, 0.9126], ["O", 0.6032, 0.719, 0.6467], ["O", 0.1867, 0.4939, 0.7832], ["O", 0.7592, 0.2568, 0.794], ["O", 0.1786, 0.9862, 0.941], ["Al", 0.8873, 0.9805, 0.7512], ["O", 0.6379, 0.3134, 0.5543], ["O", 0.9723, 0.1504, 0.9487], ["O", 0.2413, 0.8057, 0.5958], ["O", 0.6079, 0.4286, 0.861], ["Sc", 0.0111, 0.546, 0.7771], ["O", 0.4037, 0.026, 0.9333], ["Al", 0.494, 0.3936, 0.6877], ["O", 0.8706, 0.0244, 0.8892], ["O", 0.7254, 0.0576, 0.9533], ["Sc", 0.0304, 0.4555, 0.5883], ["O", 0.6695, 0.4063, 0.7395], ["O", 0.6899, 0.6697, 0.7243], ["Sc", 0.1343, 0.709, 0.556], ["Al", 0.0364, 0.3183, 0.7053], ["Sc", 0.3416, 0.2143, 0.6004], ["O", 0.2862, 0.2994, 0.5054], ["O", 0.6395, 0.9702, 0.6618], ["O", 0.0871, 0.4486, 0.677], ["O", 0.4479, 0.4699, 0.4958], ["O", 0.1474, 0.2061, 0.702], ["O", 0.0057, 0.6582, 0.7248], ["Sc", 0.721, 0.8124, 0.6832], ["O", 0.8469, 0.7828, 0.639], ["O", 0.3632, 0.3661, 0.9806], ["Al", 0.0655, 0.5112, 0.9447], ["Al", 0.8137, 0.1484, 0.9174], ["O", 0.4162, 0.1214, 0.8533], ["Sc", 0.6932, 0.4483, 0.8062], ["O", 0.6309, 0.6418, 0.4777], ["Sc", 0.2677, 0.0546, 0.8867], ["O", 0.1946, 0.223, 0.904], ["Al", 0.8598, 0.1038, 0.5322], ["O", 0.9233, 0.2577, 0.6711], ["O", 0.1965, 0.5395, 0.5784], ["O", 0.2048, 0.1027, 0.5716], ["Sc", 0.2032, 0.5406, 0.8436], ["Sc", 0.6908, 0.081, 0.8277], ["O", 0.1162, 0.1399, 0.4778], ["Al", 0.3722, 0.8992, 0.7264], ["O", 0.0018, 0.3813, 0.9625], ["O", 0.4237, 0.95, 0.5007], ["O", 0.5756, 0.1634, 0.4807], ["O", 0.8207, 0.9882, 0.803], ["O", 0.8211, 0.2398, 0.5042], ["O", 0.1689, 0.8541, 0.5171], ["O", 0.9865, 0.1478, 0.5608], ["O", 0.2555, 0.6427, 0.6741], ["O", 0.987, 0.608, 0.6231], ["O", 0.3421, 0.4568, 0.8731], ["Sc", 0.4481, 0.6641, 0.6739], ["Sc", 0.0236, 0.2833, 0.8961], ["O", 0.8889, 0.8756, 0.9717], ["O", 0.5842, 0.5902, 0.8013], ["Sc", 0.1155, 0.153, 0.6352], ["O", 0.3395, 0.6492, 0.8214], ["O", 0.4167, 0.5552, 0.6235], ["O", 0.5257, 0.6753, 0.897], ["O", 0.4035, 0.9325, 0.7857], ["O", 0.722, 0.5144, 0.9402], ["O", 0.5998, 0.4191, 0.6451], ["O", 0.8475, 0.5012, 0.6854], ["O", 0.1651, 0.0098, 0.8251], ["O", 0.8301, 0.5359, 0.7817], ["O", 0.55, 0.2594, 0.9448], ["Al", 0.6483, 0.245, 0.748], ["Al", 0.704, 0.602, 0.527], ["Sc", 0.0093, 0.9735, 0.9361], ["O", 0.3198, 0.6833, 0.5182], ["Sc", 0.346, 0.1871, 0.7026], ["Sc", 0.1202, 0.2392, 0.5357], ["O", 0.9811, 0.1994, 0.8385], ["O", 0.6005, 0.6366, 0.9859], ["O", 0.0939, 0.8261, 0.6744], ["O", 0.8045, 0.492, 0.5115], ["Al", 0.9873, 0.5715, 0.6777], ["O", 0.1016, 0.4484, 0.8922], ["Sc", 0.8292, 0.1041, 0.6636], ["O", 0.3102, 0.1545, 0.7663], ["O", 0.512, 0.2623, 0.717], ["O", 0.0397, 0.406, 0.5251], ["Sc", 0.3084, 0.6044, 0.7561]]}, "definitions": "The barrier for holes is the channel's valence edge less the insulator's, and that for electrons is the insulator's conduction edge less the channel's. By our own rule, the glass's valence edge passes over one filled level for every 20 anions, which in oxides usually puts it 0.2 to 0.7 eV under the highest, and with nitrogen can put it further. Its conduction edge passes over up to as many empty levels that are spread over fewer than ten atoms.", "run_times": ["r²SCAN and HSE06 on the channel's crystal in our DFT code (8 atoms): 41 s on 16 vCPUs (AMD EPYC).", "melt, quench and vibrations of the glass with PET-MAD, 6 runs (115 atoms): 2,468 to 2,528 s each on 4 vCPUs (AMD EPYC).", "r²SCAN relaxation of the glass in our DFT code, 6 runs (115 atoms): 87 to 407 s each on 16 vCPUs (AMD EPYC, Intel Xeon).", "levels of the glass in our DFT code, once with HSE06 and twice with dielectric-dependent PBE0, 6 runs (115 atoms): 326 to 812 s each on 16 vCPUs (AMD EPYC, Intel Xeon).", "melt and quench of the insulator on the channel with PET-MAD, 10 runs (245 atoms): 1,006 to 1,972 s each on 16 vCPUs (AMD EPYC).", "r²SCAN relaxation of the stack in our DFT code, 10 runs (245 atoms): 187 to 433 s each on 16 vCPUs (Intel Xeon)."]}